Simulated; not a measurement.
{"material": "amorphous Nb₀.₉Hf₀.₁O₂.₄₅ on monolayer WS₂", "family": "amorphous insulators on monolayer channels", "design": {"channel": "WS2", "host": "Nb", "guest": "Hf", "share": 0.1, "nitrogen": 0}, "what": "one periodic stack of amorphous Nb₀.₉Hf₀.₁O₂.₄₅ and monolayer WS₂, with two interfaces", "formula": "Hf3Nb28W12H8O80S24", "method": "A stack is periodic, with one perfect trigonal prismatic sheet of 12 formula units between the two faces of a film of the insulator. The film was melted and quenched alone by the learned potential PET-MAD, with every mass set to 25 u, and four hydrogens on each face, which extra anions balance (two H₂O in an oxide). Restraints kept it within 21 Å, the anions apart, and each hydrogen on an anion near its face. That potential, with D3's dispersion, laid the sheet on the film and set the stack's height. Then r²SCAN+rVV10 relaxed its atoms for up to about eight steps at Γ, and r²SCAN at one other k-point lined up the sheet and the film's middle by the potentials at their atoms. The insulator's edges are medians over 6 cells of the glass alone, which PET-MAD quenched and r²SCAN relaxed. They are from PBE0 with 1/ε∞ of exact exchange, in one snapshot of PET-MAD's zero-point and 300 K vibrations. The sheet is cut from the 2H crystal, as r²SCAN+rVV10 relaxes that. Its edges are the free sheet's in HSE06, each moved as spin–orbit coupling moves r²SCAN's. The code is our DFT code, but for the crystal, the spin–orbit shifts and the glass's ε∞, which are VASP's.", "check_against_measurements": {"summary": "This method failed its check, against 20 barriers for holes by photoemission on MoS₂ and WS₂ of one or more layers. A change of insulator was 1.31 eV off (root mean square), where 0.5 was allowed and predicting no change gives 1.28. The values were 1.0 eV off, and the worst, one each of TiO₂ and ZnO, 2.5 eV. Three changes of channel on silica were 0.95 eV off, against 0.57. Six conduction edges by internal photoemission were from 0.4 eV too low to 1.4 eV too high. These figures are from before hydrogen was tethered to the anions in the melt. The channel's gap, which the barrier for electrons subtracts, is unchecked, as are the density, the permittivity and the bonds.", "properties": {}}, "caveats": ["The barriers rest on the dipoles of the film's faces, which the potential and the assumed amount of hydrogen set, and the standard errors leave that out. The potential feels no long-range field, and nothing keeps a film unpolarised. So a stack's barriers are for the film's middle, between faces whose own can differ by 2 eV. An insulator that is grown on a sheet may meet it quite differently, and its screening of the sheet's gap isn't included.", "A stack has a gap if r²SCAN gives it over 0.3 eV at its one k-point. The others are averaged in, and the mean is unsound if they are the majority.", "By our own rule, a cell is partly crystallised if its cations' strongest Bragg peak is over half a perfect crystal's. Glassy ones have 0.15 to 0.4 of it, and some lie between.", "The hybrid's gaps of these glasses can miss those of real films by about 2 eV either way. Silica's is 9.9 eV against a measured 8.9 (Afanas'ev and Stesmans, 2000).", "The quick quench leaves defects in some films, such as molecules of water, or silicon with under four anions."], "this_stack": {"electron_barrier_ev": 0.178, "hole_barrier_ev": 3.086, "r2scan_gap_at_one_k_point_ev": 1.769}, "mean_of_all_stacks": {"electron_barrier_ev": 0.0, "hole_barrier_ev": 3.264, "percent_with_a_gap": 100.0}, "partly_crystallised": false, "strongest_bragg_peak_of_the_cations": 0.368, "closest_pair_across_without_hydrogen": {"atoms": "S–O", "angstrom": 2.9}, "hydrogens_on_no_anion": 0, "oxygens_with_two_or_more_hydrogens": 0, "quench_ps": 14.4, "structure_from_learned_potential": {"lattice_angstrom": [[10.97, 0.0, 0.0], [-5.485, 9.5, 0.0], [0.0, 0.0, 24.15]], "sites_fractional": [["W", 0.1301, 0.6836, 0.0527], ["S", 0.7975, 0.3492, 0.9875], ["S", 0.7976, 0.3496, 0.117], ["W", 0.2986, 0.016, 0.0535], ["S", 0.9641, 0.6838, 0.9881], ["S", 0.9631, 0.6825, 0.1173], ["W", 0.131, 0.184, 0.0538], ["S", 0.7976, 0.8496, 0.989], ["S", 0.7969, 0.8495, 0.1183], ["W", 0.297, 0.5157, 0.0529], ["S", 0.9643, 0.1817, 0.9886], ["S", 0.964, 0.1843, 0.1181], ["W", 0.4636, 0.8494, 0.0531], ["S", 0.1312, 0.5172, 0.9882], ["S", 0.1284, 0.5163, 0.116], ["W", 0.4638, 0.3491, 0.053], ["S", 0.1313, 0.017, 0.9902], ["S", 0.131, 0.0159, 0.1181], ["W", 0.6304, 0.6823, 0.0535], ["S", 0.2968, 0.3493, 0.9885], ["S", 0.2982, 0.3508, 0.1181], ["W", 0.7975, 0.0163, 0.0535], ["S", 0.4642, 0.6824, 0.9886], ["S", 0.4629, 0.6823, 0.1176], ["W", 0.6303, 0.1828, 0.0526], ["S", 0.2973, 0.8497, 0.9883], ["S", 0.2966, 0.8483, 0.118], ["W", 0.7967, 0.5158, 0.0525], ["S", 0.4634, 0.1823, 0.988], ["S", 0.4644, 0.1829, 0.118], ["W", 0.9634, 0.8489, 0.0536], ["S", 0.6302, 0.5166, 0.9883], ["S", 0.6308, 0.5159, 0.1178], ["W", 0.9633, 0.3488, 0.0522], ["S", 0.6315, 0.0157, 0.9884], ["S", 0.6302, 0.0167, 0.1176], ["O", 0.4238, 0.9007, 0.6471], ["O", 0.0911, 0.3897, 0.8767], ["Nb", 0.0359, 0.724, 0.7081], ["O", 0.006, 0.3141, 0.3078], ["Nb", 0.0773, 0.4957, 0.262], ["Nb", 0.8293, 0.1065, 0.4788], ["Nb", 0.2474, 0.5304, 0.6031], ["O", 0.4452, 0.5761, 0.3456], ["O", 0.6739, 0.1695, 0.3213], ["O", 0.0204, 0.0937, 0.7864], ["O", 0.2025, 0.5923, 0.3171], ["O", 0.48, 0.8987, 0.4943], ["Hf", 0.4205, 0.3108, 0.6346], ["O", 0.5997, 0.308, 0.5334], ["O", 0.5149, 0.2547, 0.2628], ["Nb", 0.7258, 0.6716, 0.6426], ["O", 0.8414, 0.6253, 0.682], ["O", 0.4099, 0.0929, 0.4464], ["O", 0.5972, 0.4887, 0.4695], ["O", 0.7822, 0.4506, 0.3622], ["O", 0.4237, 0.3467, 0.7216], ["Nb", 0.0231, 0.6565, 0.5159], ["O", 0.9912, 0.1843, 0.6733], ["O", 0.2191, 0.6914, 0.5666], ["O", 0.7916, 0.2577, 0.6772], ["O", 0.8545, 0.3919, 0.2523], ["O", 0.0292, 0.6452, 0.3639], ["O", 0.1251, 0.8351, 0.6493], ["Nb", 0.0585, 0.2673, 0.3747], ["Nb", 0.5049, 0.4951, 0.4032], ["O", 0.2558, 0.0225, 0.3481], ["Nb", 0.3471, 0.2242, 0.2977], ["O", 0.7062, 0.9958, 0.2441], ["O", 0.1748, 0.4002, 0.7352], ["O", 0.2955, 0.0705, 0.7848], ["O", 0.6095, 0.4769, 0.6079], ["Nb", 0.0499, 0.969, 0.3136], ["O", 0.0838, 0.5496, 0.4702], ["O", 0.3307, 0.3659, 0.2718], ["Nb", 0.9777, 0.3545, 0.7096], ["O", 0.0617, 0.0745, 0.5752], ["O", 0.5839, 0.0672, 0.5786], ["O", 0.3181, 0.6453, 0.6789], ["Nb", 0.5275, 0.1311, 0.5098], ["O", 0.9463, 0.7836, 0.2862], ["Nb", 0.2132, 0.2582, 0.5037], ["O", 0.8705, 0.629, 0.472], ["O", 0.4745, 0.3396, 0.3616], ["Nb", 0.1059, 0.9962, 0.8068], ["O", 0.0469, 0.8932, 0.8736], ["O", 0.459, 0.7086, 0.5809], ["O", 0.3247, 0.2328, 0.5587], ["Nb", 0.4021, 0.5884, 0.2691], ["O", 0.4297, 0.7713, 0.2559], ["O", 0.3505, 0.458, 0.8114], ["O", 0.5535, 0.613, 0.2348], ["O", 0.7438, 0.698, 0.5601], ["Nb", 0.6185, 0.0965, 0.6589], ["O", 0.0698, 0.6481, 0.2289], ["O", 0.1982, 0.1868, 0.8584], ["Nb", 0.8575, 0.6572, 0.352], ["O", 0.9387, 0.2875, 0.78], ["O", 0.0085, 0.5395, 0.7203], ["O", 0.7231, 0.5474, 0.2845], ["O", 0.9108, 0.019, 0.3081], ["O", 0.5915, 0.2876, 0.7964], ["Hf", 0.389, 0.5278, 0.7266], ["O", 0.587, 0.6482, 0.6894], ["O", 0.4516, 0.7218, 0.7686], ["Nb", 0.3879, 0.8144, 0.7244], ["Nb", 0.7155, 0.5285, 0.5304], ["O", 0.5179, 0.0297, 0.7329], ["Nb", 0.4105, 0.8405, 0.5712], ["O", 0.8702, 0.8712, 0.6476], ["O", 0.3299, 0.3537, 0.4479], ["Nb", 0.8992, 0.0471, 0.6241], ["O", 0.8489, 0.1087, 0.5551], ["O", 0.0062, 0.8329, 0.7612], ["O", 0.699, 0.1675, 0.4721], ["O", 0.3381, 0.9995, 0.5521], ["Nb", 0.2146, 0.9763, 0.4247], ["O", 0.156, 0.0641, 0.4733], ["O", 0.0329, 0.217, 0.4641], ["Nb", 0.4668, 0.2007, 0.7471], ["Nb", 0.1832, 0.9988, 0.5903], ["O", 0.5388, 0.226, 0.667], ["Hf", 0.1257, 0.3045, 0.8117], ["O", 0.2181, 0.4147, 0.5407], ["O", 0.0017, 0.8664, 0.3848], ["O", 0.3373, 0.4395, 0.6418], ["O", 0.8573, 0.1435, 0.3908], ["O", 0.6211, 0.8939, 0.3602], ["O", 0.3576, 0.7754, 0.3964], ["O", 0.168, 0.4484, 0.3983], ["O", 0.2167, 0.491, 0.2221], ["O", 0.2655, 0.1055, 0.6541], ["O", 0.7281, 0.919, 0.4629], ["O", 0.7113, 0.9908, 0.6537], ["Nb", 0.528, 0.816, 0.4331], ["O", 0.7018, 0.6507, 0.3836], ["Nb", 0.7045, 0.352, 0.2962], ["O", 0.1634, 0.1848, 0.3549], ["O", 0.8813, 0.5252, 0.5626], ["O", 0.1704, 0.7996, 0.4504], ["Nb", 0.7467, 0.0478, 0.3215], ["Nb", 0.1682, 0.6294, 0.4009], ["O", 0.222, 0.7867, 0.751], ["O", 0.1854, 0.0753, 0.2576], ["O", 0.0745, 0.4402, 0.6313], ["O", 0.4783, 0.642, 0.4524], ["O", 0.0591, 0.825, 0.5498], ["H", 0.7595, 0.9645, 0.2227], ["H", 0.6704, 0.5824, 0.2617], ["H", 0.0193, 0.6956, 0.2405], ["H", 0.5145, 0.8478, 0.2396], ["H", 0.2923, 0.2307, 0.8731], ["H", 0.379, 0.535, 0.837], ["H", 0.0681, 0.9403, 0.9092], ["H", 0.0133, 0.4068, 0.8763]]}, "structure_after_r2scan": {"lattice_angstrom": [[10.97, 0.0, 0.0], [-5.485, 9.5, 0.0], [0.0, 0.0, 24.15]], "sites_fractional": [["W", 0.0565, 0.663, 0.0576], ["S", 0.7235, 0.3294, 0.9919], ["S", 0.7227, 0.3284, 0.1221], ["W", 0.2239, 0.9957, 0.0576], ["S", 0.8904, 0.6629, 0.9926], ["S", 0.8895, 0.6613, 0.1232], ["W", 0.0573, 0.1634, 0.0577], ["S", 0.7245, 0.8294, 0.9925], ["S", 0.7231, 0.8288, 0.1224], ["W", 0.2242, 0.4957, 0.057], ["S", 0.891, 0.1627, 0.9922], ["S", 0.8904, 0.1633, 0.1225], ["W", 0.3907, 0.8292, 0.0568], ["S", 0.0567, 0.4968, 0.9926], ["S", 0.056, 0.4948, 0.1215], ["W", 0.3905, 0.3288, 0.0571], ["S", 0.0562, 0.9959, 0.9938], ["S", 0.0572, 0.9961, 0.1229], ["W", 0.5573, 0.6621, 0.057], ["S", 0.2239, 0.3288, 0.9923], ["S", 0.2246, 0.3295, 0.1222], ["W", 0.7242, 0.9962, 0.0573], ["S", 0.3906, 0.6621, 0.9917], ["S", 0.3916, 0.6632, 0.1212], ["W", 0.5569, 0.1624, 0.0569], ["S", 0.2232, 0.8289, 0.9924], ["S", 0.2248, 0.8295, 0.1221], ["W", 0.7236, 0.4956, 0.0573], ["S", 0.3897, 0.1617, 0.992], ["S", 0.3907, 0.1625, 0.1223], ["W", 0.8899, 0.8285, 0.0581], ["S", 0.5573, 0.4955, 0.992], ["S", 0.5568, 0.4952, 0.1222], ["W", 0.8894, 0.3288, 0.057], ["S", 0.5579, 0.996, 0.992], ["S", 0.557, 0.9961, 0.1221], ["O", 0.4483, 0.904, 0.6454], ["O", 0.1315, 0.4082, 0.8756], ["Nb", 0.0591, 0.731, 0.7083], ["O", 0.0332, 0.3263, 0.3006], ["Nb", 0.0997, 0.5123, 0.2591], ["Nb", 0.8499, 0.1136, 0.4761], ["Nb", 0.2659, 0.5321, 0.6011], ["O", 0.4605, 0.5814, 0.3484], ["O", 0.6969, 0.1758, 0.3128], ["O", 0.0459, 0.1011, 0.7887], ["O", 0.2227, 0.5959, 0.3173], ["O", 0.5015, 0.9026, 0.493], ["Hf", 0.4459, 0.3173, 0.6296], ["O", 0.6198, 0.3127, 0.5357], ["O", 0.5363, 0.2684, 0.2599], ["Nb", 0.7505, 0.6802, 0.6408], ["O", 0.8648, 0.6352, 0.6816], ["O", 0.4328, 0.0943, 0.4453], ["O", 0.6199, 0.4868, 0.4672], ["O", 0.8003, 0.4551, 0.3579], ["O", 0.4511, 0.3543, 0.7163], ["Nb", 0.0456, 0.6599, 0.5161], ["O", 0.0128, 0.1883, 0.6727], ["O", 0.2392, 0.6937, 0.5655], ["O", 0.8136, 0.2586, 0.6789], ["O", 0.8794, 0.4077, 0.2474], ["O", 0.0451, 0.6473, 0.3628], ["O", 0.1475, 0.8404, 0.6488], ["Nb", 0.0688, 0.2636, 0.3666], ["Nb", 0.5229, 0.4973, 0.4031], ["O", 0.2741, 0.0236, 0.3464], ["Nb", 0.3675, 0.2368, 0.2944], ["O", 0.7271, 0.9804, 0.2445], ["O", 0.1994, 0.4031, 0.734], ["O", 0.3196, 0.0786, 0.7805], ["O", 0.6345, 0.4868, 0.6072], ["Nb", 0.0749, 0.9796, 0.3143], ["O", 0.1019, 0.5501, 0.4702], ["O", 0.3527, 0.3799, 0.2694], ["Nb", 0.0016, 0.3599, 0.7103], ["O", 0.0876, 0.0844, 0.5727], ["O", 0.6055, 0.0684, 0.576], ["O", 0.3388, 0.649, 0.6768], ["Nb", 0.55, 0.1376, 0.5096], ["O", 0.9577, 0.7991, 0.2849], ["Nb", 0.2281, 0.2578, 0.5012], ["O", 0.8932, 0.634, 0.472], ["O", 0.4923, 0.345, 0.3596], ["Nb", 0.1345, 0.0057, 0.8077], ["O", 0.0911, 0.9062, 0.875], ["O", 0.4782, 0.7099, 0.5786], ["O", 0.346, 0.2348, 0.555], ["Nb", 0.4206, 0.6015, 0.2714], ["O", 0.4452, 0.7846, 0.261], ["O", 0.3807, 0.4622, 0.8076], ["O", 0.5804, 0.6384, 0.2409], ["O", 0.7669, 0.7041, 0.5576], ["Nb", 0.6417, 0.1007, 0.6574], ["O", 0.0936, 0.6731, 0.2357], ["O", 0.2299, 0.198, 0.8574], ["Nb", 0.8763, 0.6655, 0.3492], ["O", 0.9658, 0.2944, 0.7806], ["O", 0.0302, 0.5449, 0.7197], ["O", 0.7474, 0.5597, 0.2808], ["O", 0.9426, 0.0451, 0.3152], ["O", 0.6171, 0.2958, 0.7908], ["Hf", 0.4127, 0.5316, 0.7234], ["O", 0.61, 0.6587, 0.6862], ["O", 0.4744, 0.7248, 0.7664], ["Nb", 0.4106, 0.8171, 0.7228], ["Nb", 0.7392, 0.5344, 0.5286], ["O", 0.5416, 0.0353, 0.7301], ["Nb", 0.4326, 0.8442, 0.5695], ["O", 0.8966, 0.88, 0.6434], ["O", 0.3491, 0.3607, 0.4473], ["Nb", 0.9241, 0.0563, 0.6214], ["O", 0.8743, 0.1188, 0.5524], ["O", 0.0333, 0.8422, 0.7612], ["O", 0.7197, 0.1773, 0.4713], ["O", 0.3594, 0.0019, 0.5515], ["Nb", 0.2389, 0.9784, 0.4232], ["O", 0.1795, 0.0651, 0.4718], ["O", 0.0503, 0.2085, 0.4596], ["Nb", 0.4906, 0.2063, 0.7426], ["Nb", 0.2054, 0.0037, 0.5891], ["O", 0.5629, 0.2297, 0.6616], ["Hf", 0.1548, 0.3142, 0.8121], ["O", 0.2297, 0.411, 0.5397], ["O", 0.0235, 0.8709, 0.3838], ["O", 0.3594, 0.4434, 0.6385], ["O", 0.8694, 0.1582, 0.3883], ["O", 0.6381, 0.8998, 0.3602], ["O", 0.3734, 0.7712, 0.3974], ["O", 0.1692, 0.4405, 0.3959], ["O", 0.242, 0.5132, 0.2201], ["O", 0.2909, 0.1117, 0.6523], ["O", 0.7494, 0.9266, 0.4609], ["O", 0.7342, 0.9953, 0.6493], ["Nb", 0.5465, 0.8169, 0.4324], ["O", 0.722, 0.6553, 0.3821], ["Nb", 0.7273, 0.3624, 0.2911], ["O", 0.1926, 0.1963, 0.3534], ["O", 0.902, 0.5286, 0.5627], ["O", 0.189, 0.8002, 0.4494], ["Nb", 0.7621, 0.0498, 0.3189], ["Nb", 0.182, 0.6276, 0.3996], ["O", 0.2458, 0.7908, 0.7498], ["O", 0.206, 0.0836, 0.2565], ["O", 0.0955, 0.4438, 0.6312], ["O", 0.5049, 0.6469, 0.4546], ["O", 0.0814, 0.829, 0.5493], ["H", 0.7665, 0.9326, 0.224], ["H", 0.692, 0.5995, 0.2623], ["H", 0.0279, 0.7079, 0.2365], ["H", 0.531, 0.8519, 0.2421], ["H", 0.3234, 0.2405, 0.8727], ["H", 0.419, 0.5353, 0.8352], ["H", 0.0761, 0.9407, 0.9099], ["H", 0.0638, 0.4358, 0.885]]}, "definitions": "The barrier for holes is the channel's valence edge less the insulator's, and that for electrons is the insulator's conduction edge less the channel's. By our own rule, the glass's valence edge passes over one filled level for every 20 anions, which in oxides usually puts it 0.2 to 0.7 eV under the highest, and with nitrogen can put it further. Its conduction edge passes over up to as many empty levels that are spread over fewer than ten atoms.", "run_times": ["r²SCAN and HSE06 on the channel in our DFT code, 2 runs (3 to 12 atoms): 22 to 28 s each on 16 vCPUs (AMD EPYC, Intel Xeon).", "melt, quench and vibrations of the glass with PET-MAD, 6 runs (100 atoms): 1,700 to 2,120 s each on 4 vCPUs (AMD EPYC).", "r²SCAN relaxation of the glass in our DFT code, 6 runs (100 atoms): 446 to 1,122 s each on 16 vCPUs (AMD EPYC, Intel Xeon).", "levels of the glass in our DFT code, once with HSE06 and twice with dielectric-dependent PBE0, 6 runs (100 atoms): 338 to 763 s each on 16 vCPUs (AMD EPYC, Intel Xeon).", "melt and quench of the film with PET-MAD, 16 runs (119 atoms): 1,902 to 2,332 s each on 4 vCPUs (AMD EPYC).", "relaxation of the sheet on the film with PET-MAD and D3, 16 runs (155 atoms): 352 to 698 s each on 4 vCPUs (AMD EPYC).", "r²SCAN+rVV10 relaxation of the stack in our DFT code, 16 runs (155 atoms): 66 to 136 s each on 16 vCPUs (AMD EPYC)."]}